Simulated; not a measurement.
{"property": "how strain changes a point defect's energies", "host": "B2 NiAl", "formula": "NiAl", "defect": "Pd on a site of Ni", "symbol": "Pd_Ni", "method": "Plane-wave PAW DFT, in a supercell of 128 sites with 6×6×6 k-points, Methfessel–Paxton smearing of 0.2 eV and the defect's own symmetry, at 0 K and without vibrations, dispersion or spin–orbit coupling. It started on that site and was rattled and relaxed, and no other site was searched. PBEsol relaxed the atoms to 0.005 eV/Å without strain, and to 0.01 at each strain of the series. r²SCAN and RPBE each moved the atoms again, without strain. Each method has its own lattice and elastic constants, and its cutoff's middle is 390 eV in PBEsol, 570 eV in r²SCAN and 390 eV in RPBE. Each relaxed cell was searched for lower electronic states of that symmetry. A strained one starts from the unstrained structure and magnetic order, so another form may come lower under strain. Dipoles come from the stress less the perfect supercell's, averaged over the defect's own symmetry.", "known_error": "On about 4×4×4 k-points the main method (PBEsol, or RPBE in Fe, Co and Ni) missed 63 measured volumes of solutes and vacancies in elemental metals by just over 25% of their mean size on average, with every clear sign right, which narrowly fails a mark that was set beforehand. It was worst in iron and for both vacancies that were checked, whose contractions came out about twice the measured ones. No compound was checked. The series' departures from straight lines depend on the k-mesh, and are unsure.", "definitions": "Strain and stress are positive in tension. The conventional cell's a lies along x and its b in the plane of x and y, and tensors are listed as xx, yy, zz, yz, xz and xy. The elastic dipole is minus the formation energy's slope in the strain, with the atoms' chemical potentials fixed. The relaxation volume is that energy's slope in the pressure, where 1 Å³ is 6.24 meV/GPa. It's the crystal's change of volume at a fixed number of sites. An atom's listed neighbours are only its nearest, and may leave out bonds that are over about a tenth longer. Under biaxial strain the crystal is a film on the named plane with a free face, and under uniaxial stress a bar along the named direction with free sides, both by linear elasticity.", "notes": [], "host_crystal": {"space_group": "Pm-3m", "a_b_c_Å": {"PBEsol": [2.862, 2.862, 2.862], "r²SCAN": [2.864, 2.864, 2.864], "RPBE": [2.916, 2.916, 2.916]}, "volume_per_atom_Å3": {"PBEsol": 11.72, "r²SCAN": 11.74, "RPBE": 12.4}, "bulk_modulus_GPa": {"PBEsol": 173, "r²SCAN": 176, "RPBE": 149}, "elastic_constants_in_PBEsol_GPa": {"C11": 225, "C12": 147, "C44": 128}}, "structure_in_PBEsol": {"point_group_within_0.04_Å": "m-3m", "in_words": "One Pd has 8 Al at 2.54 Å, and lies on a site of Ni, which in the perfect crystal has 8 neighbours at a mean 2.48 Å.", "nearest_atoms_Å": ["Pd 0.00 0.00 0.00", "Al 1.47 1.47 1.47", "Al -1.47 1.47 1.47", "Al -1.47 -1.47 1.47", "Al 1.47 1.47 -1.47", "Al -1.47 1.47 -1.47", "Al 1.47 -1.47 1.47", "Al -1.47 -1.47 -1.47", "Al 1.47 -1.47 -1.47"]}, "Bader_charges_and_volumes_in_PBEsol": "Pd -2.15 e and 21.2 Å³; the perfect host's Al +1.74 e and 6.2 Å³; the perfect host's Ni -1.74 e and 17.2 Å³", "elastic_dipole_eV": {"PBEsol": [5.6, 5.6, 5.6, 0.0, 0.0, 0.0], "r²SCAN": [5.9, 5.9, 5.9, 0.0, 0.0, 0.0], "RPBE": [5.0, 5.0, 5.0, 0.0, 0.0, 0.0]}, "relaxation_volume_Å3": {"PBEsol": 5.2, "r²SCAN": 5.4, "RPBE": 5.4}, "slopes_of_the_formation_energy": {"meV_per_%_of_biaxial_strain": {"(0 0 1)": {"PBEsol": -39, "r²SCAN": -43, "RPBE": -35}}, "meV_per_%_of_strain_under_uniaxial_stress": {"[1 0 0]": {"PBEsol": -12, "r²SCAN": -13, "RPBE": -10}}}, "agreement_of_the_methods": "Each of the defect's volumes and slopes has 3 methods. Of the 3 that aren't close to zero, they agree on every sign, and their range is a median 19% of the largest size.", "series_in_PBEsol": {"hydrostatic_pressure": {"volume_change_%": [-1.5, 0.0, 1.5], "pressure_GPa": [2.68, 0.0, -2.5], "defect": {"change_in_formation_energy_meV": [86, 0, -82], "mean_distance_from_Pd_to_its_8_nearest_Al_Å": [2.532, 2.545, 2.557]}}, "biaxial_strain_on_(0 0 1)": {"strain_%": [-2.0, -1.0, 0.0, 1.0, 2.0], "stress_GPa": [-3.42, -1.75, 0.0, 1.86, 3.87], "volume_change_per_unit_strain": 0.69, "defect": {"change_in_formation_energy_meV": [83, 40, 0, -38, -72], "mean_distance_from_Pd_to_its_8_nearest_Al_Å": [2.534, 2.539, 2.545, 2.55, 2.557]}}, "uniaxial_stress_along_[1 0 0]": {"strain_%": [-1.0, 0.0, 1.0], "stress_GPa": [-1.16, 0.0, 1.02], "volume_change_per_unit_strain": 0.21, "defect": {"change_in_formation_energy_meV": [12, 0, -12], "mean_distance_from_Pd_to_its_8_nearest_Al_Å": [2.543, 2.545, 2.546]}}}, "run_times": ["PBEsol relaxation, in the DFT code (128 atoms): 33 s on 32 vCPUs (AMD EPYC).", "PBEsol relaxation and search for lower states of the perfect supercell, in the DFT code (128 atoms): 56 s on 32 vCPUs (AMD EPYC).", "PBEsol relaxation and search for lower states, in the DFT code (128 atoms): 97 s on 32 vCPUs (AMD EPYC).", "PBEsol relaxations and searches for lower states under strain of the perfect supercell, in the DFT code, 3 runs (128 atoms): 116 to 393 s each on 32 vCPUs (AMD EPYC).", "PBEsol relaxations and searches for lower states under strain, in the DFT code, 3 runs (128 atoms): 296 to 945 s each on 32 vCPUs (AMD EPYC 9755, Intel Xeon).", "r²SCAN relaxation and search for lower states of the perfect supercell, in the DFT code (128 atoms): 123 s on 32 vCPUs (AMD EPYC).", "r²SCAN relaxation and search for lower states, in the DFT code (128 atoms): 410 s on 32 vCPUs (AMD EPYC 9755).", "RPBE relaxation and search for lower states of the perfect supercell, in the DFT code (128 atoms): 76 s on 32 vCPUs (AMD EPYC).", "RPBE relaxation and search for lower states, in the DFT code (128 atoms): 123 s on 32 vCPUs (Intel Xeon)."]}